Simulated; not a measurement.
{"formula": "MgMnB4", "space_group": "Pbam", "property": "magnetic ground state among collinear orders", "method": {"name": "r²SCAN", "program": "dft", "known_error": "On metals of V to Ni other than oxides and halides in our tests, it told rightly whether a magnet has a net moment or is an antiferromagnet in 82 of 96, made strong magnets' net moments 14% too large on average, and gave moments to 13 of 22 that have no magnetic order. Its competing phases and elements may have used any of our builds. Put on one zero, their energies agreed within 0.13 meV per atom in nine of ten, but about one magnetic run in fifty ended in another state."}, "notes": ["The moments are spins alone, and a site's is that within a sphere whose radius is about 0.4 of its atom's shortest bond.", "Plain r²SCAN's moments in the antiferromagnetic metals that we tested were about right where the measured ones are large, but 1 to 2 μB too high where those are about 2 μB or less. Plain r²SCAN also gives moments, small or large, to many metals that have no magnetic order."], "caution": "Some of these results are doubtful; see the notes after them.", "structure": {"cell": {"a": 5.82, "b": 11.186, "c": 3.203}, "sites": [["Mg", "4g", 0.1241, 0.1513, 0], ["Mn", "4g", 0.133, 0.4138, 0], ["B", "4h", 0.021, 0.6946, 0.5], ["B", "4h", 0.1156, 0.5493, 0.5], ["B", "4h", 0.1338, 0.9697, 0.5], ["B", "4h", 0.21, 0.8147, 0.5]], "relaxed_in": "r²SCAN", "starting_structure": "a calculated one from the Open Quantum Materials Database"}, "values": {"magnetic_order": "antiferromagnetic", "kind_of_order_is_decided_in_this_method": true, "net_moment_μB_per_formula_unit": 0.0, "site_moments_μB": {"Mn": [1.71, -1.71]}, "list_of_orders": [{"order": "the ground state's order (spins opposed in all of the Mn–Mn pairs at 2.53 Å, none at 3.19 Å, all at 4.67 Å and none at 5.76 Å)", "energy_meV_per_magnetic_atom": -41}, {"order": "spins opposed in half of the Mn–Mn pairs at 2.53 Å, none at 3.19 Å, half at 4.67 Å and half at 5.76 Å", "energy_meV_per_magnetic_atom": -33}, {"order": "spins opposed in all of the Mn–Mn pairs at 2.53 Å, all at 3.19 Å, 1/3 at 4.67 Å and half at 5.76 Å", "energy_meV_per_magnetic_atom": -28}, {"order": "spins opposed in all of the Mn–Mn pairs at 2.53 Å, all at 3.19 Å, 1/3 at 4.67 Å and all at 5.76 Å", "energy_meV_per_magnetic_atom": -23}, {"order": "parallel spins", "energy_meV_per_magnetic_atom": 0}]}, "ground_state": {"method": "r²SCAN", "program": "dft", "energy_above_hull_meV_per_atom": 0}, "notes_on_the_results": {"notes": ["By their coarse meshes of k-points, the list's energies can be several meV off.", "Spins are opposed in all of the Mn–Mn pairs at 2.47 Å and in none at 3.20 Å. The spins form alternating (010) layers, 1.9 to 3.7 Å apart.", "This is the lowest state found from 19 collinear starts. The list's distances and energies, per Mn, are from rougher runs with fewer k-points, on the structure relaxed from parallel spins. With the two compared states relaxed and with the full k-points, this state lies 51 meV per Mn below parallel spins. The list leaves out further states, from −21 up."]}}